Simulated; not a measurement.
{"material": "amorphous Si₇₀B₃₀ oxynitride with 9% N", "family": "silicate glasses and oxynitrides", "design": {"base": "Si", "second": "B", "second_percent": 30, "third": null, "third_percent": 0, "fourth": null, "fourth_percent": 0, "nitrogen": 9}, "nominal_atomic_percent": {"B": 10.83, "N": 5.75, "O": 58.15, "Si": 25.27}, "method": "One cell of this glass, which learned potentials quenched from the melt and DFT then relaxed. One cell's values scatter about the glass's. Springs kept the hot anions from pairing. So fast a quench leaves more disorder than a real glass has, and the composition may really crystallise or unmix. VASP then calculated the cells in r²SCAN+rVV10 at one k-point, without spin. A cell counts as relaxed if no force is over 0.15 eV/Å. A learned potential proposes how the ions follow a strain or a field, and directions in which it slides are pinned. That can leave one cell's modulus a fifth too high. The moduli are Voigt's averages, an upper bound. Neighbours are counted within 1.32 times the cation's usual distance to its three nearest anions, and their means are over the cations. The mean bond length averages each kind of bond's median. The formation energy is from the elements' crystals and molecules, whose runs had their own cutoff and k-meshes, with no correction. The electrons' responses are plain r²SCAN's. The spectrum is of independent electrons on a finer mesh, with the empty bands raised by HSE06's shift. Tauc's line is fitted where α is 30,000 to 200,000 per cm, and no gap is given where it ends well below the cells' lowest transitions. The index is at 633 nm, from ε∞ in a finite field, with that spectrum's dispersion.", "check_against_measurements": {"summary": "Against measurements on dense films and bulk glasses of oxides and oxynitrides, this method's mean error, and its root-mean-square error in a change, were: density 1% low and 5% (45 cases); Young's modulus 18% low and 21% (29 cases); index 1% high and 3% (34 cases); dielectric constant κ 3% low and 37% (76 cases); Tauc gap 13% low and 23% (31 cases, and 1 with no value). Over amorphous materials of all sorts, they were 1% high and 2% for 50 bond lengths, and 1% high and 13% for 53 coordination numbers. No formation energy or thermal conductivity was compared.", "properties": {"density": {"bar": "met", "least_change_taken_as_resolved": "12%"}, "Young's modulus": {"bar": "missed, with an error in a change of 21% (23% among films), against a bar of 11% and 64% for predicting no change", "least_change_taken_as_resolved": "26%"}, "refractive index": {"bar": "missed, with an error in a change of 4.1% among films, against a bar of 3.5% and 19% for predicting no change", "least_change_taken_as_resolved": "7%"}, "dielectric constant κ": {"bar": "missed, with an error in a change of 37% (45% among films), against a bar of 15% and 90% for predicting no change", "least_change_taken_as_resolved": "57%"}, "Tauc gap": {"bar": "missed, with an error in a change of 23%, against a bar of 9% and 39% for predicting no change", "least_change_taken_as_resolved": "26%"}, "mean bond length": {"bar": "missed, with an error in a change of 2.7% among films, against a bar of 2% and 22% for predicting no change", "least_change_taken_as_resolved": "4%"}, "mean coordination number": {"bar": "missed, with an error in a change of 13% (15% among films), against a bar of 10% and 69% for predicting no change", "least_change_taken_as_resolved": "17%"}}}, "atoms_in_the_cell": {"B": 11, "N": 5, "O": 57, "Si": 24}, "density_g_per_cm3": 2.183, "youngs_modulus_gpa": 54.736, "mean_coordination": 3.686, "mean_bond_length_angstrom": 1.566, "formation_energy_ev_per_atom": -2.653, "static_dielectric_constant": 3.988, "refractive_index": 1.505, "tauc_gap_ev": 6.308, "bulk_modulus_gpa": 24.133, "shear_modulus_gpa": 24.393, "electronic_dielectric_constant": 2.237, "hse06_gap_between_levels_at_gamma_ev": 4.458, "failures": [], "structure_from_the_learned_potential": {"cubic_cell_side_angstrom": 11.095, "positions_angstrom": {"B": [[9.63, 5.801, 7.896], [9.575, 5.155, 1.704], [0.398, 5.605, 5.178], [7.949, 2.854, 8.11], [0.416, 2.108, 8.564], [5.4, 10.956, 2.759], [3.962, 2.718, 5.676], [3.247, 7.379, 1.164], [7.799, 6.992, 1.026], [6.135, 2.214, 2.584], [1.93, 9.503, 6.895]], "N": [[9.165, 5.969, 6.505], [1.037, 3.147, 9.434], [2.119, 6.518, 1.57], [10.969, 0.915, 8.991], [0.659, 1.528, 0.5]], "O": [[4.742, 10.087, 6.169], [2.301, 10.558, 1.44], [9.865, 2.12, 3.798], [6.667, 4.988, 6.617], [9.74, 8.54, 5.4], [2.046, 3.904, 0.719], [2.255, 5.248, 8.301], [8.137, 6.864, 4.243], [3.438, 4.88, 3.442], [7.032, 3.602, 8.81], [4.216, 10.659, 10.642], [3.722, 6.005, 6.294], [8.863, 6.103, 8.986], [3.341, 1.999, 10.482], [7.43, 8.097, 8.186], [10.827, 10.393, 0.391], [0.824, 5.74, 10.408], [0.449, 2.476, 7.194], [8.2, 4.018, 4.655], [10.361, 0.009, 5.35], [1.17, 1.785, 4.774], [8.683, 3.395, 7.099], [4.743, 9.966, 2.088], [0.49, 4.249, 5.152], [3.321, 8.422, 0.323], [4.869, 3.439, 5.016], [4.009, 1.42, 5.889], [2.789, 3.456, 6.245], [7.209, 9.868, 6.251], [2.717, 7.322, 4.248], [7.489, 7.422, 10.849], [6.109, 1.337, 10.305], [5.865, 5.708, 3.852], [4.617, 4.149, 7.972], [7.419, 2.078, 2.991], [4.486, 0.765, 8.339], [1.163, 6.338, 6.047], [10.645, 6.252, 4.331], [6.172, 6.039, 9.062], [10.927, 5.035, 1.655], [6.027, 10.759, 3.966], [6.969, 7.392, 2.045], [4.24, 7.167, 2.125], [9.337, 9.905, 7.587], [8.849, 4.103, 2.187], [7.198, 10.432, 9.043], [8.817, 0.808, 10.74], [0.301, 0.11, 2.925], [8.074, 1.567, 8.395], [5.386, 1.127, 2.234], [5.529, 3.45, 2.518], [0.611, 9.318, 6.826], [8.94, 6.256, 1.202], [2.745, 8.409, 6.71], [10.808, 5.175, 8.093], [2.447, 10.738, 7.127], [5.936, 8.239, 4.499]], "Si": [[4.527, 0.99, 9.968], [3.336, 4.786, 7.264], [6.681, 7.089, 3.615], [0.805, 0.068, 1.376], [1.803, 2.578, 10.87], [5.989, 9.707, 5.201], [8.178, 4.608, 6.141], [10.941, 0.979, 4.191], [3.96, 0.167, 6.942], [1.195, 5.302, 0.831], [8.632, 3.077, 3.406], [3.079, 6.386, 2.985], [10.274, 9.792, 6.286], [1.119, 2.958, 5.87], [10.496, 0.66, 10.556], [7.546, 0.778, 9.717], [7.506, 6.951, 9.31], [0.906, 4.797, 9.105], [4.973, 4.396, 3.685], [7.764, 9.616, 7.768], [9.435, 6.994, 5.156], [2.579, 7.083, 5.835], [3.665, 9.93, 0.857], [6.124, 4.737, 8.125]]}}, "structure_relaxed_by_dft": {"cubic_cell_side_angstrom": 11.053, "positions_angstrom": {"B": [[9.588, 5.781, 7.85], [9.52, 5.132, 1.659], [0.414, 5.583, 5.151], [7.94, 2.809, 8.05], [0.403, 2.094, 8.563], [5.356, 10.93, 2.759], [3.94, 2.702, 5.63], [3.258, 7.351, 1.173], [7.734, 6.979, 1.002], [6.08, 2.223, 2.539], [1.919, 9.454, 6.91]], "N": [[9.148, 5.926, 6.448], [0.987, 3.15, 9.456], [2.116, 6.518, 1.591], [10.909, 0.905, 8.945], [0.68, 1.509, 0.53]], "O": [[4.702, 10.047, 6.161], [2.291, 10.467, 1.438], [9.818, 2.083, 3.747], [6.654, 4.934, 6.565], [9.651, 8.534, 5.387], [2.05, 3.92, 0.746], [2.274, 5.194, 8.281], [8.13, 6.812, 4.185], [3.41, 4.867, 3.47], [7.046, 3.58, 8.765], [4.208, 10.628, 10.599], [3.772, 5.99, 6.294], [8.787, 6.077, 8.919], [3.333, 2.016, 10.464], [7.344, 8.066, 8.119], [10.788, 10.339, 0.377], [0.854, 5.76, 10.369], [0.505, 2.503, 7.191], [8.165, 3.988, 4.586], [10.293, 0.024, 5.356], [1.164, 1.762, 4.745], [8.674, 3.342, 7.034], [4.735, 9.92, 2.083], [0.444, 4.221, 5.109], [3.362, 8.366, 0.304], [4.877, 3.387, 4.971], [3.943, 1.41, 5.874], [2.778, 3.473, 6.159], [7.176, 9.922, 6.26], [2.737, 7.334, 4.258], [7.405, 7.396, 10.78], [6.092, 1.361, 10.293], [5.833, 5.709, 3.855], [4.61, 4.054, 7.9], [7.369, 2.055, 2.926], [4.488, 0.796, 8.315], [1.224, 6.252, 6.029], [10.66, 6.294, 4.311], [6.103, 5.991, 8.994], [10.878, 5.058, 1.648], [5.979, 10.758, 3.97], [6.931, 7.399, 2.032], [4.254, 7.134, 2.142], [9.302, 9.841, 7.609], [8.823, 4.043, 2.109], [7.167, 10.37, 9.075], [8.794, 0.837, 10.726], [0.293, 0.052, 2.93], [8.023, 1.515, 8.345], [5.301, 1.145, 2.228], [5.508, 3.478, 2.473], [0.604, 9.256, 6.775], [8.857, 6.219, 1.173], [2.745, 8.363, 6.746], [10.774, 5.18, 8.073], [2.428, 10.689, 7.166], [5.961, 8.235, 4.514]], "Si": [[4.517, 1.013, 9.945], [3.341, 4.751, 7.223], [6.662, 7.08, 3.601], [0.803, 0.038, 1.381], [1.797, 2.586, 10.865], [5.969, 9.706, 5.203], [8.168, 4.563, 6.079], [10.89, 0.954, 4.174], [3.931, 0.172, 6.941], [1.192, 5.316, 0.839], [8.591, 3.041, 3.34], [3.075, 6.377, 3.002], [10.219, 9.761, 6.29], [1.104, 2.947, 5.831], [10.477, 0.665, 10.512], [7.524, 0.776, 9.709], [7.426, 6.922, 9.243], [0.908, 4.79, 9.08], [4.956, 4.39, 3.672], [7.72, 9.593, 7.766], [9.407, 6.979, 5.12], [2.611, 7.056, 5.842], [3.667, 9.878, 0.845], [6.103, 4.679, 8.069]]}}, "run_times": ["melt and quench on the learned potential PET-MAD-S 1.6 (with VASP's single points, to correct its pressure), 6 runs (97 to 102 atoms): 6,270 to 7,339 s each on 4 vCPUs (AMD EPYC).", "r²SCAN+rVV10 relaxation in VASP, 6 runs (97 to 102 atoms): 281 to 526 s each on 16 vCPUs (AMD EPYC, Intel Xeon).", "r²SCAN response to a field in VASP, 4 runs (97 atoms): 959 to 1,463 s each on 16 vCPUs (AMD EPYC).", "r²SCAN response to a field in VASP (again, by damped steps, as the Born charges had missed their sum rule), 4 runs (97 atoms): 1,125 to 2,154 s each on 16 vCPUs (AMD EPYC, Intel Xeon).", "r²SCAN+rVV10 force constants in VASP, 4 runs (97 atoms): 374 to 631 s each on 16 vCPUs (AMD EPYC, Intel Xeon).", "r²SCAN+rVV10 elastic constants in VASP, 6 runs (97 to 102 atoms): 507 to 1,353 s each on 16 vCPUs (AMD EPYC, Intel Xeon).", "HSE06 levels in VASP, 4 runs (97 atoms): 107 to 166 s each on 16 vCPUs (AMD EPYC, Intel Xeon).", "r²SCAN optical spectrum in VASP, 4 runs (97 atoms): 411 to 526 s each on 16 vCPUs (AMD EPYC, Intel Xeon)."]}